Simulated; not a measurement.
{"formula": "CsTi2(PO3F)2(PO4)F2", "space_group": "P2/c", "property": "band gap", "method": {"name": "HSE06, without phonons or spin–orbit coupling, but for the values that name the coupling", "program": "dft"}, "notes": ["Coordinates of k are in the reciprocal axes of the conventional cell."], "values": {"band_gap_eV": 4.66, "gap_type": "direct", "valence_top_at": "Γ", "conduction_bottom_at": "Γ", "least_direct_gap_eV": 4.66, "band_gap_with_spin_orbit_eV": 4.66}, "structure": {"cell": {"a": 8.579, "b": 8.425, "c": 8.795, "beta": 93.87}, "sites": [["Cs", "2e", 0, 0.1001, 0.25], ["Ti", "4g", 0.3403, 0.2451, 0.9618], ["P", "2f", 0.5, 0.0404, 0.25], ["P", "4g", 0.3057, 0.3929, 0.5996], ["O", "4g", 0.2702, 0.4345, 0.0654], ["O", "4g", 0.3068, 0.3586, 0.7677], ["O", "4g", 0.4073, 0.0616, 0.8556], ["O", "4g", 0.3818, 0.1435, 0.1561], ["O", "4g", 0.4434, 0.3284, 0.5218], ["F", "4g", 0.1404, 0.1682, 0.9486], ["F", "4g", 0.1623, 0.3001, 0.5257]], "relaxed_in": "r²SCAN", "starting_structure": "a calculated one from the Materials Project"}, "ground_state": {"method": "r²SCAN", "program": "dft", "energy_above_hull_meV_per_atom": 0, "band_gap_eV": 3.36, "magnetic_order": "none"}, "notes_on_the_results": {"notes": ["The valence bands are as high at the zone-boundary point k = (0.5, 0, 0), to within 0.01 eV.", "Spin–orbit coupling doesn't change the gap in r²SCAN on this structure, and so is taken not to change HSE06's."], "on_the_method": {"known_error": "In our tests on 35 oxides of early transition metals to which it gave over 4 eV, HSE06's gap was always wider than the measured one, mostly an edge of absorption, by 1.0 eV on average."}}, "run_times": {"this_property": ["HSE06 single point with band energies (40 atoms, 12 k-points, bands at 8 k-points): 37 s on 16 vCPUs (AMD EPYC).", "r²SCAN+SOC single point with band energies (40 atoms, 3×3×3 k-mesh, with a search for the band edges over many further k-points): 33 s on 16 vCPUs (AMD EPYC).", "Together these used 19 vCPU-minutes.", "Of these, the runs added for a study of the band edges with spin–orbit coupling (methods run: r²SCAN+SOC) used 8.8 vCPU-minutes.", "A calculation may also rest on runs that weren't added for it."]}}